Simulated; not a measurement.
{"series": "the passivants of one P vacancy (at P114, a vacancy of P) in a stack of In₀.₅Ga₀.₅As on InP(001), by the passivant", "what_changes": "the passivant", "about": "These values are gathered from the members' own records, and the series may have further members that aren't given here. A pair of members is compared in the methods that have both. The methods disagree on it if two put it in opposite orders, each by more than any stated margin, and it's otherwise too close to tell if one is within that margin. Signs are counted likewise. A percentage is null where the mean size is within the margin. Agreement between methods doesn't show that they're right.", "quantities": [{"quantity": "the binding energy against the free atoms or radicals, in eV, with the Fermi level at mid-gap in In₀.₅Ga₀.₅As", "methods_and_checks": ["Plane-wave PAW DFT, with waves that fade out about a cutoff of 510 eV and end at 561, the one k-point (¼, ¼, ¼) and 0.01 eV of Gaussian smearing. The meta-GGA r²SCAN and the screened hybrid HSE06 each relaxed all the atoms, at a fixed lattice. The learned potential PET-MAD proposed the forms. Each defect is in its lowest held charge, and a group such as OH is whole unless a note says otherwise. A layer's band edges are calculated apart, in the same functional on a k-mesh, and lined up by the potential at its inner atoms. They are the bulk material's, and lack a thin layer's confinement, though a monolayer's are those of the lone sheet. A crystal's have r²SCAN's shift from spin–orbit coupling, which nothing else has, and a glass's lie in the tails of its bands. Against 10 measured activation energies of H₂'s reaction with dangling bonds and of the H's loss, with zero-point terms, HSE06 was 0.35 eV off on average (16% of their size). That missed our marks, but beat predicting no change between like cases. The others' mean misses were: HISS 0.36 eV (17%), r²SCAN 0.39 eV (18%). At the Si and Ge of a channel, its barriers counted from H₂ in the gas were on average 0.33 eV too low (21%), and its energies to free an H atom 0.48 eV too high (18%). Some of the measured barriers count from H₂ dissolved in the oxide, which could move that first error by 0.1 eV (6%) either way. Those are all in Si, SiGe, SiC or SiO₂, and no other material's, passivant's or step's energy was checked. r²SCAN's anharmonic X–H stretches were on average 2.6% from 12 measured ones, some of them on free surfaces. That failed our check, as it did no better between like cases than predicting no change. Against 10 measured levels of dangling bonds at Si and SiC under SiO₂, HSE06 was 0.58 eV off on average (28% of the gap). That failed our check, as it did no better between like cases than predicting no change. On Si its +1/0 levels were on average 0.31 eV too low (28%), and its 0/−1 levels 0.13 eV too high (12%). On SiC those of a C adatom over a second-layer C, which may not be the measured centre, were 2.01 eV too high (62%). Against 46 measured levels of main-group defects in bulk crystals, placed in the middle of such stacks' channels, HSE06 gave a value for 43, and was 0.13 eV off on average (7% of the gap). That missed our marks, but beat predicting no change between like cases. Against 24 measured levels of transition metals placed likewise, HSE06 was 0.18 eV off on average (13% of the gap). That passed our check. Against 7 measured valence offsets of heterojunctions, HSE06 was 0.12 eV off on average (23% of their size). That missed our marks, but beat predicting no change between like cases. HSE06's isotropic hyperfine couplings were a median of 22% from 9 measured ones. That missed our marks, but beat predicting no change between like cases. For In₀.₅Ga₀.₅As on InP(001), the HSE06 barrier for holes from In₀.₅Ga₀.₅As into InP, as a mean over its interfaces, is 0.11 eV (33%) over the median of 3 laboratories' measurements. "], "members": [{"member": "F", "note": "At mid-gap HSE06 has the charge +1 when bare, and +2 with the passivant. With the passivant: In HSE06 these atoms have left their sites in the clean stack, by up to 1.7 Å: in charge 0, −1 and −2, F193. The energies and levels of such a charge include that rearrangement. With the passivant: In charge +1 the atoms ended in different forms in HSE06 and r²SCAN, so part of their difference is one of structure.", "HSE06": 4.66, "HISS": 4.86, "r²SCAN": 4.98}, {"member": "H", "note": "At mid-gap HSE06 has the charge +1 when bare, and +2 with the passivant.", "HSE06": 2.11, "HISS": 2.2, "r²SCAN": 2.27}], "agreement": {"margin": 0.05, "all methods": {"on_each_member's_sign": {"agree": 2, "disagree": 0}, "on_each_pair's_order": {"agree": 1, "disagree": 0}}, "HISS against HSE06": {"on_each_member's_sign": {"agree": 2, "disagree": 0}, "on_each_pair's_order": {"agree": 1, "disagree": 0}, "mean_difference": 0.145, "mean_absolute_difference_as_percent_of_the_mean_size": 4.3, "mean_absolute_difference_in_changes_between_members_as_percent_of_their_mean_size": 4.3}, "r²SCAN against HSE06": {"on_each_member's_sign": {"agree": 2, "disagree": 0}, "on_each_pair's_order": {"agree": 1, "disagree": 0}, "mean_difference": 0.24, "mean_absolute_difference_as_percent_of_the_mean_size": 7.1, "mean_absolute_difference_in_changes_between_members_as_percent_of_their_mean_size": 6.3}}}, {"quantity": "the energy that passivation takes up, in eV, with atoms exchanged with their elements and the Fermi level at mid-gap in In₀.₅Ga₀.₅As", "methods_and_checks": ["Plane-wave PAW DFT, with waves that fade out about a cutoff of 510 eV and end at 561, the one k-point (¼, ¼, ¼) and 0.01 eV of Gaussian smearing. The meta-GGA r²SCAN and the screened hybrid HSE06 each relaxed all the atoms, at a fixed lattice. The learned potential PET-MAD proposed the forms. Each defect is in its lowest held charge, and a group such as OH is whole unless a note says otherwise. A layer's band edges are calculated apart, in the same functional on a k-mesh, and lined up by the potential at its inner atoms. They are the bulk material's, and lack a thin layer's confinement, though a monolayer's are those of the lone sheet. A crystal's have r²SCAN's shift from spin–orbit coupling, which nothing else has, and a glass's lie in the tails of its bands. Against 10 measured activation energies of H₂'s reaction with dangling bonds and of the H's loss, with zero-point terms, HSE06 was 0.35 eV off on average (16% of their size). That missed our marks, but beat predicting no change between like cases. The others' mean misses were: HISS 0.36 eV (17%), r²SCAN 0.39 eV (18%). At the Si and Ge of a channel, its barriers counted from H₂ in the gas were on average 0.33 eV too low (21%), and its energies to free an H atom 0.48 eV too high (18%). Some of the measured barriers count from H₂ dissolved in the oxide, which could move that first error by 0.1 eV (6%) either way. Those are all in Si, SiGe, SiC or SiO₂, and no other material's, passivant's or step's energy was checked. r²SCAN's anharmonic X–H stretches were on average 2.6% from 12 measured ones, some of them on free surfaces. That failed our check, as it did no better between like cases than predicting no change. Against 10 measured levels of dangling bonds at Si and SiC under SiO₂, HSE06 was 0.58 eV off on average (28% of the gap). That failed our check, as it did no better between like cases than predicting no change. On Si its +1/0 levels were on average 0.31 eV too low (28%), and its 0/−1 levels 0.13 eV too high (12%). On SiC those of a C adatom over a second-layer C, which may not be the measured centre, were 2.01 eV too high (62%). Against 46 measured levels of main-group defects in bulk crystals, placed in the middle of such stacks' channels, HSE06 gave a value for 43, and was 0.13 eV off on average (7% of the gap). That missed our marks, but beat predicting no change between like cases. Against 24 measured levels of transition metals placed likewise, HSE06 was 0.18 eV off on average (13% of the gap). That passed our check. Against 7 measured valence offsets of heterojunctions, HSE06 was 0.12 eV off on average (23% of their size). That missed our marks, but beat predicting no change between like cases. HSE06's isotropic hyperfine couplings were a median of 22% from 9 measured ones. That missed our marks, but beat predicting no change between like cases. For In₀.₅Ga₀.₅As on InP(001), the HSE06 barrier for holes from In₀.₅Ga₀.₅As into InP, as a mean over its interfaces, is 0.11 eV (33%) over the median of 3 laboratories' measurements. "], "members": [{"member": "F", "note": "At mid-gap HSE06 has the charge +1 when bare, and +2 with the passivant. With the passivant: In HSE06 these atoms have left their sites in the clean stack, by up to 1.7 Å: in charge 0, −1 and −2, F193. The energies and levels of such a charge include that rearrangement. With the passivant: In charge +1 the atoms ended in different forms in HSE06 and r²SCAN, so part of their difference is one of structure.", "HSE06": -3.89, "HISS": -4.21, "r²SCAN": -4.13}, {"member": "H", "note": "At mid-gap HSE06 has the charge +1 when bare, and +2 with the passivant.", "HSE06": 0.16, "HISS": 0.06, "r²SCAN": 0.07}], "agreement": {"margin": 0.05, "all methods": {"on_each_member's_sign": {"agree": 2, "disagree": 0}, "on_each_pair's_order": {"agree": 1, "disagree": 0}}, "HISS against HSE06": {"on_each_member's_sign": {"agree": 2, "disagree": 0}, "on_each_pair's_order": {"agree": 1, "disagree": 0}, "mean_difference": -0.21, "mean_absolute_difference_as_percent_of_the_mean_size": 10.4, "mean_absolute_difference_in_changes_between_members_as_percent_of_their_mean_size": 5.4}, "r²SCAN against HSE06": {"on_each_member's_sign": {"agree": 2, "disagree": 0}, "on_each_pair's_order": {"agree": 1, "disagree": 0}, "mean_difference": -0.165, "mean_absolute_difference_as_percent_of_the_mean_size": 8.1, "mean_absolute_difference_in_changes_between_members_as_percent_of_their_mean_size": 3.7}}}, {"quantity": "the level +2/+1 with the passivant, in eV over the valence edge of In₀.₅Ga₀.₅As", "methods_and_checks": ["Plane-wave PAW DFT, with waves that fade out about a cutoff of 510 eV and end at 561, the one k-point (¼, ¼, ¼) and 0.01 eV of Gaussian smearing. The meta-GGA r²SCAN and the screened hybrid HSE06 each relaxed all the atoms, at a fixed lattice. The learned potential PET-MAD proposed the forms. Each defect is in its lowest held charge, and a group such as OH is whole unless a note says otherwise. A layer's band edges are calculated apart, in the same functional on a k-mesh, and lined up by the potential at its inner atoms. They are the bulk material's, and lack a thin layer's confinement, though a monolayer's are those of the lone sheet. A crystal's have r²SCAN's shift from spin–orbit coupling, which nothing else has, and a glass's lie in the tails of its bands. Against 10 measured activation energies of H₂'s reaction with dangling bonds and of the H's loss, with zero-point terms, HSE06 was 0.35 eV off on average (16% of their size). That missed our marks, but beat predicting no change between like cases. The others' mean misses were: HISS 0.36 eV (17%), r²SCAN 0.39 eV (18%). At the Si and Ge of a channel, its barriers counted from H₂ in the gas were on average 0.33 eV too low (21%), and its energies to free an H atom 0.48 eV too high (18%). Some of the measured barriers count from H₂ dissolved in the oxide, which could move that first error by 0.1 eV (6%) either way. Those are all in Si, SiGe, SiC or SiO₂, and no other material's, passivant's or step's energy was checked. r²SCAN's anharmonic X–H stretches were on average 2.6% from 12 measured ones, some of them on free surfaces. That failed our check, as it did no better between like cases than predicting no change. Against 10 measured levels of dangling bonds at Si and SiC under SiO₂, HSE06 was 0.58 eV off on average (28% of the gap). That failed our check, as it did no better between like cases than predicting no change. On Si its +1/0 levels were on average 0.31 eV too low (28%), and its 0/−1 levels 0.13 eV too high (12%). On SiC those of a C adatom over a second-layer C, which may not be the measured centre, were 2.01 eV too high (62%). Against 46 measured levels of main-group defects in bulk crystals, placed in the middle of such stacks' channels, HSE06 gave a value for 43, and was 0.13 eV off on average (7% of the gap). That missed our marks, but beat predicting no change between like cases. Against 24 measured levels of transition metals placed likewise, HSE06 was 0.18 eV off on average (13% of the gap). That passed our check. Against 7 measured valence offsets of heterojunctions, HSE06 was 0.12 eV off on average (23% of their size). That missed our marks, but beat predicting no change between like cases. HSE06's isotropic hyperfine couplings were a median of 22% from 9 measured ones. That missed our marks, but beat predicting no change between like cases. For In₀.₅Ga₀.₅As on InP(001), the HSE06 barrier for holes from In₀.₅Ga₀.₅As into InP, as a mean over its interfaces, is 0.11 eV (33%) over the median of 3 laboratories' measurements. "], "members": [{"member": "F", "note": "In HSE06 these two charges are never the lowest together. With the passivant: In HSE06 these atoms have left their sites in the clean stack, by up to 1.7 Å: in charge 0, −1 and −2, F193. The energies and levels of such a charge include that rearrangement. With the passivant: In charge +1 the atoms ended in different forms in HSE06 and r²SCAN, so part of their difference is one of structure.", "HSE06": 0.57, "HISS": 0.73, "TASK": 0.48, "r²SCAN": 0.28}, {"member": "H", "note": "In HSE06 these two charges are never the lowest together.", "HSE06": 0.52, "HISS": 0.68, "TASK": 0.35, "r²SCAN": 0.25}], "agreement": {"margin": 0.05, "HISS against HSE06": {"on_each_member's_sign": {"agree": 2, "disagree": 0}, "on_each_pair's_order": {"agree": 0, "disagree": 0, "too_close_to_tell": 1}, "mean_difference": 0.16, "mean_absolute_difference_as_percent_of_the_mean_size": 29.4, "mean_absolute_difference_in_changes_between_members_as_percent_of_their_mean_size": null}, "TASK against HSE06": {"on_each_member's_sign": {"agree": 2, "disagree": 0}, "on_each_pair's_order": {"agree": 0, "disagree": 0, "too_close_to_tell": 1}, "mean_difference": -0.13, "mean_absolute_difference_as_percent_of_the_mean_size": 23.9, "mean_absolute_difference_in_changes_between_members_as_percent_of_their_mean_size": null}, "r²SCAN against HSE06": {"on_each_member's_sign": {"agree": 2, "disagree": 0}, "on_each_pair's_order": {"agree": 0, "disagree": 0, "too_close_to_tell": 1}, "mean_difference": -0.28, "mean_absolute_difference_as_percent_of_the_mean_size": 51.4, "mean_absolute_difference_in_changes_between_members_as_percent_of_their_mean_size": null}}}, {"quantity": "the level +2/0 with the passivant, in eV over the valence edge of In₀.₅Ga₀.₅As", "methods_and_checks": ["Plane-wave PAW DFT, with waves that fade out about a cutoff of 510 eV and end at 561, the one k-point (¼, ¼, ¼) and 0.01 eV of Gaussian smearing. The meta-GGA r²SCAN and the screened hybrid HSE06 each relaxed all the atoms, at a fixed lattice. The learned potential PET-MAD proposed the forms. Each defect is in its lowest held charge, and a group such as OH is whole unless a note says otherwise. A layer's band edges are calculated apart, in the same functional on a k-mesh, and lined up by the potential at its inner atoms. They are the bulk material's, and lack a thin layer's confinement, though a monolayer's are those of the lone sheet. A crystal's have r²SCAN's shift from spin–orbit coupling, which nothing else has, and a glass's lie in the tails of its bands. Against 10 measured activation energies of H₂'s reaction with dangling bonds and of the H's loss, with zero-point terms, HSE06 was 0.35 eV off on average (16% of their size). That missed our marks, but beat predicting no change between like cases. The others' mean misses were: HISS 0.36 eV (17%), r²SCAN 0.39 eV (18%). At the Si and Ge of a channel, its barriers counted from H₂ in the gas were on average 0.33 eV too low (21%), and its energies to free an H atom 0.48 eV too high (18%). Some of the measured barriers count from H₂ dissolved in the oxide, which could move that first error by 0.1 eV (6%) either way. Those are all in Si, SiGe, SiC or SiO₂, and no other material's, passivant's or step's energy was checked. r²SCAN's anharmonic X–H stretches were on average 2.6% from 12 measured ones, some of them on free surfaces. That failed our check, as it did no better between like cases than predicting no change. Against 10 measured levels of dangling bonds at Si and SiC under SiO₂, HSE06 was 0.58 eV off on average (28% of the gap). That failed our check, as it did no better between like cases than predicting no change. On Si its +1/0 levels were on average 0.31 eV too low (28%), and its 0/−1 levels 0.13 eV too high (12%). On SiC those of a C adatom over a second-layer C, which may not be the measured centre, were 2.01 eV too high (62%). Against 46 measured levels of main-group defects in bulk crystals, placed in the middle of such stacks' channels, HSE06 gave a value for 43, and was 0.13 eV off on average (7% of the gap). That missed our marks, but beat predicting no change between like cases. Against 24 measured levels of transition metals placed likewise, HSE06 was 0.18 eV off on average (13% of the gap). That passed our check. Against 7 measured valence offsets of heterojunctions, HSE06 was 0.12 eV off on average (23% of their size). That missed our marks, but beat predicting no change between like cases. HSE06's isotropic hyperfine couplings were a median of 22% from 9 measured ones. That missed our marks, but beat predicting no change between like cases. For In₀.₅Ga₀.₅As on InP(001), the HSE06 barrier for holes from In₀.₅Ga₀.₅As into InP, as a mean over its interfaces, is 0.11 eV (33%) over the median of 3 laboratories' measurements. "], "members": [{"member": "F", "note": "With the passivant: In HSE06 these atoms have left their sites in the clean stack, by up to 1.7 Å: in charge 0, −1 and −2, F193. The energies and levels of such a charge include that rearrangement. With the passivant: In charge +1 the atoms ended in different forms in HSE06 and r²SCAN, so part of their difference is one of structure.", "HSE06": 0.27, "HISS": 0.47, "TASK": 0.19, "r²SCAN": 0.01}, {"member": "H", "HSE06": 0.27, "HISS": 0.47, "TASK": 0.12, "r²SCAN": 0.02}], "agreement": {"margin": 0.05, "HISS against HSE06": {"on_each_member's_sign": {"agree": 2, "disagree": 0}, "on_each_pair's_order": {"agree": 0, "disagree": 0, "too_close_to_tell": 1}, "mean_difference": 0.2, "mean_absolute_difference_as_percent_of_the_mean_size": 74.1, "mean_absolute_difference_in_changes_between_members_as_percent_of_their_mean_size": null}, "TASK against HSE06": {"on_each_member's_sign": {"agree": 2, "disagree": 0}, "on_each_pair's_order": {"agree": 0, "disagree": 0, "too_close_to_tell": 1}, "mean_difference": -0.115, "mean_absolute_difference_as_percent_of_the_mean_size": 42.6, "mean_absolute_difference_in_changes_between_members_as_percent_of_their_mean_size": null}, "r²SCAN against HSE06": {"on_each_member's_sign": {"agree": 0, "disagree": 0, "too_close_to_tell": 2}, "on_each_pair's_order": {"agree": 0, "disagree": 0, "too_close_to_tell": 1}, "mean_difference": -0.255, "mean_absolute_difference_as_percent_of_the_mean_size": 94.4, "mean_absolute_difference_in_changes_between_members_as_percent_of_their_mean_size": null}}}, {"quantity": "the level +1/0 with the passivant, in eV over the valence edge of In₀.₅Ga₀.₅As", "methods_and_checks": ["Plane-wave PAW DFT, with waves that fade out about a cutoff of 510 eV and end at 561, the one k-point (¼, ¼, ¼) and 0.01 eV of Gaussian smearing. The meta-GGA r²SCAN and the screened hybrid HSE06 each relaxed all the atoms, at a fixed lattice. The learned potential PET-MAD proposed the forms. Each defect is in its lowest held charge, and a group such as OH is whole unless a note says otherwise. A layer's band edges are calculated apart, in the same functional on a k-mesh, and lined up by the potential at its inner atoms. They are the bulk material's, and lack a thin layer's confinement, though a monolayer's are those of the lone sheet. A crystal's have r²SCAN's shift from spin–orbit coupling, which nothing else has, and a glass's lie in the tails of its bands. Against 10 measured activation energies of H₂'s reaction with dangling bonds and of the H's loss, with zero-point terms, HSE06 was 0.35 eV off on average (16% of their size). That missed our marks, but beat predicting no change between like cases. The others' mean misses were: HISS 0.36 eV (17%), r²SCAN 0.39 eV (18%). At the Si and Ge of a channel, its barriers counted from H₂ in the gas were on average 0.33 eV too low (21%), and its energies to free an H atom 0.48 eV too high (18%). Some of the measured barriers count from H₂ dissolved in the oxide, which could move that first error by 0.1 eV (6%) either way. Those are all in Si, SiGe, SiC or SiO₂, and no other material's, passivant's or step's energy was checked. r²SCAN's anharmonic X–H stretches were on average 2.6% from 12 measured ones, some of them on free surfaces. That failed our check, as it did no better between like cases than predicting no change. Against 10 measured levels of dangling bonds at Si and SiC under SiO₂, HSE06 was 0.58 eV off on average (28% of the gap). That failed our check, as it did no better between like cases than predicting no change. On Si its +1/0 levels were on average 0.31 eV too low (28%), and its 0/−1 levels 0.13 eV too high (12%). On SiC those of a C adatom over a second-layer C, which may not be the measured centre, were 2.01 eV too high (62%). Against 46 measured levels of main-group defects in bulk crystals, placed in the middle of such stacks' channels, HSE06 gave a value for 43, and was 0.13 eV off on average (7% of the gap). That missed our marks, but beat predicting no change between like cases. Against 24 measured levels of transition metals placed likewise, HSE06 was 0.18 eV off on average (13% of the gap). That passed our check. Against 7 measured valence offsets of heterojunctions, HSE06 was 0.12 eV off on average (23% of their size). That missed our marks, but beat predicting no change between like cases. HSE06's isotropic hyperfine couplings were a median of 22% from 9 measured ones. That missed our marks, but beat predicting no change between like cases. For In₀.₅Ga₀.₅As on InP(001), the HSE06 barrier for holes from In₀.₅Ga₀.₅As into InP, as a mean over its interfaces, is 0.11 eV (33%) over the median of 3 laboratories' measurements. "], "members": [{"member": "F", "note": "In HSE06 these two charges are never the lowest together. With the passivant: In HSE06 these atoms have left their sites in the clean stack, by up to 1.7 Å: in charge 0, −1 and −2, F193. The energies and levels of such a charge include that rearrangement. With the passivant: In charge +1 the atoms ended in different forms in HSE06 and r²SCAN, so part of their difference is one of structure.", "HSE06": -0.02, "HISS": 0.22, "TASK": -0.1, "r²SCAN": -0.26}, {"member": "H", "note": "In HSE06 these two charges are never the lowest together.", "HSE06": 0.02, "HISS": 0.27, "TASK": -0.12, "r²SCAN": -0.21}], "agreement": {"margin": 0.05, "HISS against HSE06": {"on_each_member's_sign": {"agree": 0, "disagree": 0, "too_close_to_tell": 2}, "on_each_pair's_order": {"agree": 0, "disagree": 0, "too_close_to_tell": 1}, "mean_difference": 0.245, "mean_absolute_difference_as_percent_of_the_mean_size": null, "mean_absolute_difference_in_changes_between_members_as_percent_of_their_mean_size": null}, "TASK against HSE06": {"on_each_member's_sign": {"agree": 0, "disagree": 0, "too_close_to_tell": 2}, "on_each_pair's_order": {"agree": 0, "disagree": 0, "too_close_to_tell": 1}, "mean_difference": -0.11, "mean_absolute_difference_as_percent_of_the_mean_size": null, "mean_absolute_difference_in_changes_between_members_as_percent_of_their_mean_size": null}, "r²SCAN against HSE06": {"on_each_member's_sign": {"agree": 0, "disagree": 0, "too_close_to_tell": 2}, "on_each_pair's_order": {"agree": 0, "disagree": 0, "too_close_to_tell": 1}, "mean_difference": -0.235, "mean_absolute_difference_as_percent_of_the_mean_size": null, "mean_absolute_difference_in_changes_between_members_as_percent_of_their_mean_size": null}}}, {"quantity": "the level 0/−1 with the passivant, in eV over the valence edge of In₀.₅Ga₀.₅As", "methods_and_checks": ["Plane-wave PAW DFT, with waves that fade out about a cutoff of 510 eV and end at 561, the one k-point (¼, ¼, ¼) and 0.01 eV of Gaussian smearing. The meta-GGA r²SCAN and the screened hybrid HSE06 each relaxed all the atoms, at a fixed lattice. The learned potential PET-MAD proposed the forms. Each defect is in its lowest held charge, and a group such as OH is whole unless a note says otherwise. A layer's band edges are calculated apart, in the same functional on a k-mesh, and lined up by the potential at its inner atoms. They are the bulk material's, and lack a thin layer's confinement, though a monolayer's are those of the lone sheet. A crystal's have r²SCAN's shift from spin–orbit coupling, which nothing else has, and a glass's lie in the tails of its bands. Against 10 measured activation energies of H₂'s reaction with dangling bonds and of the H's loss, with zero-point terms, HSE06 was 0.35 eV off on average (16% of their size). That missed our marks, but beat predicting no change between like cases. The others' mean misses were: HISS 0.36 eV (17%), r²SCAN 0.39 eV (18%). At the Si and Ge of a channel, its barriers counted from H₂ in the gas were on average 0.33 eV too low (21%), and its energies to free an H atom 0.48 eV too high (18%). Some of the measured barriers count from H₂ dissolved in the oxide, which could move that first error by 0.1 eV (6%) either way. Those are all in Si, SiGe, SiC or SiO₂, and no other material's, passivant's or step's energy was checked. r²SCAN's anharmonic X–H stretches were on average 2.6% from 12 measured ones, some of them on free surfaces. That failed our check, as it did no better between like cases than predicting no change. Against 10 measured levels of dangling bonds at Si and SiC under SiO₂, HSE06 was 0.58 eV off on average (28% of the gap). That failed our check, as it did no better between like cases than predicting no change. On Si its +1/0 levels were on average 0.31 eV too low (28%), and its 0/−1 levels 0.13 eV too high (12%). On SiC those of a C adatom over a second-layer C, which may not be the measured centre, were 2.01 eV too high (62%). Against 46 measured levels of main-group defects in bulk crystals, placed in the middle of such stacks' channels, HSE06 gave a value for 43, and was 0.13 eV off on average (7% of the gap). That missed our marks, but beat predicting no change between like cases. Against 24 measured levels of transition metals placed likewise, HSE06 was 0.18 eV off on average (13% of the gap). That passed our check. Against 7 measured valence offsets of heterojunctions, HSE06 was 0.12 eV off on average (23% of their size). That missed our marks, but beat predicting no change between like cases. HSE06's isotropic hyperfine couplings were a median of 22% from 9 measured ones. That missed our marks, but beat predicting no change between like cases. For In₀.₅Ga₀.₅As on InP(001), the HSE06 barrier for holes from In₀.₅Ga₀.₅As into InP, as a mean over its interfaces, is 0.11 eV (33%) over the median of 3 laboratories' measurements. "], "members": [{"member": "F", "note": "In HSE06 these two charges are never the lowest together. With the passivant: In HSE06 these atoms have left their sites in the clean stack, by up to 1.7 Å: in charge 0, −1 and −2, F193. The energies and levels of such a charge include that rearrangement. With the passivant: In charge +1 the atoms ended in different forms in HSE06 and r²SCAN, so part of their difference is one of structure.", "HSE06": 1.27, "HISS": 1.49, "TASK": 1.28, "r²SCAN": 0.98}, {"member": "H", "note": "In HSE06 these two charges are never the lowest together.", "HSE06": 1.0, "HISS": 1.2, "TASK": 0.95, "r²SCAN": 0.75}], "agreement": {"margin": 0.05, "HISS against HSE06": {"on_each_member's_sign": {"agree": 2, "disagree": 0}, "on_each_pair's_order": {"agree": 1, "disagree": 0}, "mean_difference": 0.21, "mean_absolute_difference_as_percent_of_the_mean_size": 18.5, "mean_absolute_difference_in_changes_between_members_as_percent_of_their_mean_size": 7.4}, "TASK against HSE06": {"on_each_member's_sign": {"agree": 2, "disagree": 0}, "on_each_pair's_order": {"agree": 1, "disagree": 0}, "mean_difference": -0.02, "mean_absolute_difference_as_percent_of_the_mean_size": 2.6, "mean_absolute_difference_in_changes_between_members_as_percent_of_their_mean_size": 22.2}, "r²SCAN against HSE06": {"on_each_member's_sign": {"agree": 2, "disagree": 0}, "on_each_pair's_order": {"agree": 1, "disagree": 0}, "mean_difference": -0.27, "mean_absolute_difference_as_percent_of_the_mean_size": 23.8, "mean_absolute_difference_in_changes_between_members_as_percent_of_their_mean_size": 14.8}}}, {"quantity": "the level 0/−2 with the passivant, in eV over the valence edge of In₀.₅Ga₀.₅As", "methods_and_checks": ["Plane-wave PAW DFT, with waves that fade out about a cutoff of 510 eV and end at 561, the one k-point (¼, ¼, ¼) and 0.01 eV of Gaussian smearing. The meta-GGA r²SCAN and the screened hybrid HSE06 each relaxed all the atoms, at a fixed lattice. The learned potential PET-MAD proposed the forms. Each defect is in its lowest held charge, and a group such as OH is whole unless a note says otherwise. A layer's band edges are calculated apart, in the same functional on a k-mesh, and lined up by the potential at its inner atoms. They are the bulk material's, and lack a thin layer's confinement, though a monolayer's are those of the lone sheet. A crystal's have r²SCAN's shift from spin–orbit coupling, which nothing else has, and a glass's lie in the tails of its bands. Against 10 measured activation energies of H₂'s reaction with dangling bonds and of the H's loss, with zero-point terms, HSE06 was 0.35 eV off on average (16% of their size). That missed our marks, but beat predicting no change between like cases. The others' mean misses were: HISS 0.36 eV (17%), r²SCAN 0.39 eV (18%). At the Si and Ge of a channel, its barriers counted from H₂ in the gas were on average 0.33 eV too low (21%), and its energies to free an H atom 0.48 eV too high (18%). Some of the measured barriers count from H₂ dissolved in the oxide, which could move that first error by 0.1 eV (6%) either way. Those are all in Si, SiGe, SiC or SiO₂, and no other material's, passivant's or step's energy was checked. r²SCAN's anharmonic X–H stretches were on average 2.6% from 12 measured ones, some of them on free surfaces. That failed our check, as it did no better between like cases than predicting no change. Against 10 measured levels of dangling bonds at Si and SiC under SiO₂, HSE06 was 0.58 eV off on average (28% of the gap). That failed our check, as it did no better between like cases than predicting no change. On Si its +1/0 levels were on average 0.31 eV too low (28%), and its 0/−1 levels 0.13 eV too high (12%). On SiC those of a C adatom over a second-layer C, which may not be the measured centre, were 2.01 eV too high (62%). Against 46 measured levels of main-group defects in bulk crystals, placed in the middle of such stacks' channels, HSE06 gave a value for 43, and was 0.13 eV off on average (7% of the gap). That missed our marks, but beat predicting no change between like cases. Against 24 measured levels of transition metals placed likewise, HSE06 was 0.18 eV off on average (13% of the gap). That passed our check. Against 7 measured valence offsets of heterojunctions, HSE06 was 0.12 eV off on average (23% of their size). That missed our marks, but beat predicting no change between like cases. HSE06's isotropic hyperfine couplings were a median of 22% from 9 measured ones. That missed our marks, but beat predicting no change between like cases. For In₀.₅Ga₀.₅As on InP(001), the HSE06 barrier for holes from In₀.₅Ga₀.₅As into InP, as a mean over its interfaces, is 0.11 eV (33%) over the median of 3 laboratories' measurements. "], "members": [{"member": "F", "note": "With the passivant: In HSE06 these atoms have left their sites in the clean stack, by up to 1.7 Å: in charge 0, −1 and −2, F193. The energies and levels of such a charge include that rearrangement. With the passivant: In charge +1 the atoms ended in different forms in HSE06 and r²SCAN, so part of their difference is one of structure.", "HSE06": 1.18, "HISS": 1.42, "TASK": 1.2, "r²SCAN": 0.91}, {"member": "H", "HSE06": 0.97, "HISS": 1.18, "TASK": 0.96, "r²SCAN": 0.73}], "agreement": {"margin": 0.05, "HISS against HSE06": {"on_each_member's_sign": {"agree": 2, "disagree": 0}, "on_each_pair's_order": {"agree": 1, "disagree": 0}, "mean_difference": 0.225, "mean_absolute_difference_as_percent_of_the_mean_size": 20.9, "mean_absolute_difference_in_changes_between_members_as_percent_of_their_mean_size": 14.3}, "TASK against HSE06": {"on_each_member's_sign": {"agree": 2, "disagree": 0}, "on_each_pair's_order": {"agree": 1, "disagree": 0}, "mean_difference": 0.005, "mean_absolute_difference_as_percent_of_the_mean_size": 1.4, "mean_absolute_difference_in_changes_between_members_as_percent_of_their_mean_size": 14.3}, "r²SCAN against HSE06": {"on_each_member's_sign": {"agree": 2, "disagree": 0}, "on_each_pair's_order": {"agree": 1, "disagree": 0}, "mean_difference": -0.255, "mean_absolute_difference_as_percent_of_the_mean_size": 23.7, "mean_absolute_difference_in_changes_between_members_as_percent_of_their_mean_size": 14.3}}}, {"quantity": "the level −1/−2 with the passivant, in eV over the valence edge of In₀.₅Ga₀.₅As", "methods_and_checks": ["Plane-wave PAW DFT, with waves that fade out about a cutoff of 510 eV and end at 561, the one k-point (¼, ¼, ¼) and 0.01 eV of Gaussian smearing. The meta-GGA r²SCAN and the screened hybrid HSE06 each relaxed all the atoms, at a fixed lattice. The learned potential PET-MAD proposed the forms. Each defect is in its lowest held charge, and a group such as OH is whole unless a note says otherwise. A layer's band edges are calculated apart, in the same functional on a k-mesh, and lined up by the potential at its inner atoms. They are the bulk material's, and lack a thin layer's confinement, though a monolayer's are those of the lone sheet. A crystal's have r²SCAN's shift from spin–orbit coupling, which nothing else has, and a glass's lie in the tails of its bands. Against 10 measured activation energies of H₂'s reaction with dangling bonds and of the H's loss, with zero-point terms, HSE06 was 0.35 eV off on average (16% of their size). That missed our marks, but beat predicting no change between like cases. The others' mean misses were: HISS 0.36 eV (17%), r²SCAN 0.39 eV (18%). At the Si and Ge of a channel, its barriers counted from H₂ in the gas were on average 0.33 eV too low (21%), and its energies to free an H atom 0.48 eV too high (18%). Some of the measured barriers count from H₂ dissolved in the oxide, which could move that first error by 0.1 eV (6%) either way. Those are all in Si, SiGe, SiC or SiO₂, and no other material's, passivant's or step's energy was checked. r²SCAN's anharmonic X–H stretches were on average 2.6% from 12 measured ones, some of them on free surfaces. That failed our check, as it did no better between like cases than predicting no change. Against 10 measured levels of dangling bonds at Si and SiC under SiO₂, HSE06 was 0.58 eV off on average (28% of the gap). That failed our check, as it did no better between like cases than predicting no change. On Si its +1/0 levels were on average 0.31 eV too low (28%), and its 0/−1 levels 0.13 eV too high (12%). On SiC those of a C adatom over a second-layer C, which may not be the measured centre, were 2.01 eV too high (62%). Against 46 measured levels of main-group defects in bulk crystals, placed in the middle of such stacks' channels, HSE06 gave a value for 43, and was 0.13 eV off on average (7% of the gap). That missed our marks, but beat predicting no change between like cases. Against 24 measured levels of transition metals placed likewise, HSE06 was 0.18 eV off on average (13% of the gap). That passed our check. Against 7 measured valence offsets of heterojunctions, HSE06 was 0.12 eV off on average (23% of their size). That missed our marks, but beat predicting no change between like cases. HSE06's isotropic hyperfine couplings were a median of 22% from 9 measured ones. That missed our marks, but beat predicting no change between like cases. For In₀.₅Ga₀.₅As on InP(001), the HSE06 barrier for holes from In₀.₅Ga₀.₅As into InP, as a mean over its interfaces, is 0.11 eV (33%) over the median of 3 laboratories' measurements. "], "members": [{"member": "F", "note": "In HSE06 these two charges are never the lowest together. With the passivant: In HSE06 these atoms have left their sites in the clean stack, by up to 1.7 Å: in charge 0, −1 and −2, F193. The energies and levels of such a charge include that rearrangement. With the passivant: In charge +1 the atoms ended in different forms in HSE06 and r²SCAN, so part of their difference is one of structure.", "HSE06": 1.1, "HISS": 1.35, "TASK": 1.11, "r²SCAN": 0.83}, {"member": "H", "note": "In HSE06 these two charges are never the lowest together.", "HSE06": 0.94, "HISS": 1.17, "TASK": 0.98, "r²SCAN": 0.71}], "agreement": {"margin": 0.05, "HISS against HSE06": {"on_each_member's_sign": {"agree": 2, "disagree": 0}, "on_each_pair's_order": {"agree": 1, "disagree": 0}, "mean_difference": 0.24, "mean_absolute_difference_as_percent_of_the_mean_size": 23.5, "mean_absolute_difference_in_changes_between_members_as_percent_of_their_mean_size": 12.5}, "TASK against HSE06": {"on_each_member's_sign": {"agree": 2, "disagree": 0}, "on_each_pair's_order": {"agree": 1, "disagree": 0}, "mean_difference": 0.025, "mean_absolute_difference_as_percent_of_the_mean_size": 2.5, "mean_absolute_difference_in_changes_between_members_as_percent_of_their_mean_size": 18.8}, "r²SCAN against HSE06": {"on_each_member's_sign": {"agree": 2, "disagree": 0}, "on_each_pair's_order": {"agree": 1, "disagree": 0}, "mean_difference": -0.25, "mean_absolute_difference_as_percent_of_the_mean_size": 24.5, "mean_absolute_difference_in_changes_between_members_as_percent_of_their_mean_size": 25.0}}}]}